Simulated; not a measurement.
{"formula": "NaGaCl4", "space_group": "P2_12_12_1", "property": "barrier to an ion's migration", "of": {"ion": "Na", "charge": 1, "mechanism": "vacancy", "path": "the easiest"}, "method": {"name": "HSE06 in a supercell, on paths from nudged elastic bands in the learned potential PET-MAD", "program": "The DFT code, with UPET 0.3.1 and ASE 3.30 for the paths", "known_error": "In our tests on 21 barriers of charged defects in insulators, nearly all of them vacancies, HSE06 missed the measured one by 0.16 eV on average and was too low in 17, where r²SCAN missed by 0.13 eV."}, "notes": ["The barrier is the least energy, above the lowest form of one isolated vacancy, at which the hops that were found join into an endless path. The energy to make the vacancy, its binding to other defects, and zero-point motion are left out.", "The supercell has 48 atoms and repeats every 11.5 Å, with the crystal's lattice held. The vacancy is made by removing Na⁺, against a uniform background charge, so no polaron goes with it. The lattice is r²SCAN+rVV10's, and HSE06's own could give another barrier. Nothing is added to HSE06 for the dispersion forces that the ground state's method has. The potential has no notion of charge, so its own energies may be those of another charge.", "The potential's own figures and the neighbours at the saddle come from structures that the learned potential PET-MAD relaxed and DFT didn't. The potential was trained on r²SCAN, and has no notion of charge.", "HSE06 samples the supercell's whole zone with one special k-point.", "The search follows a limited number of forms and hops, and can miss a lower path.", "Fixed settings of the search for hops, unless a run says otherwise: BFGS relaxes the defect's forms to 0.015 eV/Å or for 150 steps, whichever comes first. Each hop is first relaxed halfway along, in up to 5 of the roomiest ways past the atoms in between. Only hops that may bear on a barrier, and a few more, get a band, by one of those ways. Another way gets one only if its middle lies below that band's top, so a lower way can be missed. A band starts with 5 to 9 images between its ends, and has springs of 1 eV/Å² and the improved tangent. FIRE moves it to 0.3 eV/Å or for 25 steps, and then, with its top image climbing and looser limits for the others, to 0.04 eV/Å or for 80 steps. A band that passes a resting place is split there. A top image that hasn't settled is then moved on its own, by BFGS. A hop is given up if its ends relax to other places, if over 0.12 eV/Å is left on its top image, or if an atom jumps over 2.2 Å between images. In a larger cell BFGS relaxes each form and saddle to 0.01 eV/Å or for 110 steps, with a saddle kept from moving along its unstable mode, or along its band if none is found. It counts as lost there if its fastest atom's distance to one of its 4 nearest neighbours changes by over 0.3 Å. Any band still running 120 minutes into the search is stopped, and so is any relaxation at 180 minutes.", "Fixed settings of the denser bands in PET-MAD: up to 12 hops that still have no saddle, and may decide the easiest path or the barrier that was asked for, get such bands from two starts, and keep the lower. Those have 7 to 35 images between their ends, whatever number the run has set, and springs of 5 eV/Å². FIRE moves them whole for up to 250 steps, and only then do their top images climb, by BFGS. They are given up 220 minutes into the search, and in this potential the search's other two limits on time are 180 minutes longer than usual.", "Fixed settings of DFT's correction of a hop: it takes up to 10 quasi-Newton steps, which start from the potential's force constants and move no atom over 0.2 Å. They end once the next is predicted to change the energy by under 0.02 eV, or 0.06 after the last that is allowed, and that change is added. A saddle whose first forces reach 0.15 eV/Å (rms) is also tested by a step off it, if any step is left. HSE06 takes its own such steps after the semilocal functional's, from that one's geometry and force constants wherever it has settled the cell.", "The remaining notes are on the crystal's structure and ground state.", "The gap of a halide in r²SCAN+rVV10 is typically 25 to 35% too narrow, by our tests."], "caution": "Some of these results are doubtful; see the notes after them.", "values": {"barrier_eV": 0.57, "path_crosses_the_crystal": "along c", "hops_calculated_in_DFT": [{"between": "two Na sites", "length_Å": 5.59, "saddle_above_the_lowest_form_eV": 0.57}, {"between": "two Na sites", "length_Å": 6.34, "saddle_above_the_lowest_form_eV": 0.69}], "neighbours_of_the_moving_ion": {"at_the_limiting_saddle": "3 Cl at 2.53 to 2.68 Å, 4 more Cl at 3.36 to 3.57 Å and 3 Ga at 3.61 to 4.17 Å", "nearest_other_atom_there": "Cl at 3.67 Å", "nearest_Cl_there_had_they_not_moved": "2.13 to 2.37 Å", "nearest_Cl_when_it_is_on_its_lattice_site": "7 at 2.77 to 3.21 Å"}, "by_the_learned_potential_alone": {"barrier_without_size_correction_eV": 0.54, "energies_along_the_limiting_hop_without_size_correction_eV": [0.0, 0.16, 0.37, 0.54, 0.42, 0.27, 0.21, 0.15, 0.12, 0.11, 0.01], "limiting_hop_bows_by_Å": 1.5}}, "structure": {"cell": {"a": 6.125, "b": 9.675, "c": 10.06}, "sites": [["Na", "4a", 0.0594, 0.0373, 0.3684], ["Ga", "4a", 0.0339, 0.7369, 0.7128], ["Cl", "4a", 0.1371, 0.5586, 0.5966], ["Cl", "4a", 0.1722, 0.7293, 0.913], ["Cl", "4a", 0.1751, 0.9246, 0.6245], ["Cl", "4a", 0.1769, 0.7568, 0.2844]], "relaxed_in": "r²SCAN+rVV10", "starting_structure": "a calculated one from the Materials Project"}, "ground_state": {"method": "r²SCAN+rVV10", "program": "dft", "energy_above_hull_meV_per_atom": 0, "magnetic_order": "none"}, "notes_on_the_results": {"notes": ["For the lowest vacancy, the limiting saddle and the other saddle, DFT's energy is that of a structure which the potential relaxed and DFT didn't, since DFT's forces on it were already small.", "The barrier isn't corrected for the strain between the defect and its periodic copies, which is often worth 0.1 eV. The potential's correction, from a cell of 288 atoms (20.1 Å), wasn't applied, since not every form and saddle could be followed into that cell.", "For comparison, r²SCAN+rVV10 by the DFT code puts the limiting saddle 0.60 eV above the same form of the vacancy, in the same supercell, where HSE06 has 0.57. r²SCAN+rVV10's forces were already small for the vacancy and the saddle, which it left as the potential had relaxed them.", "On the vacancy and the saddle as the potential had relaxed them, HSE06 found forces of 0.03 and 0.04 eV/Å (rms), for which the change from relaxing, under 0.02 eV, was only estimated.", "Of 7 candidate hops, the potential has a finished band for each. With no correction for the cell's size, it has the limiting hop's top at 0.54 eV. The lowest hops that this calculation left to the potential are one of 5.77 Å, with its top at 0.64 eV; one of 5.44 Å, at 0.70 eV; one of 6.13 Å along a, at 0.74 eV by a path that bows 2.1 Å.", "HSE06's barrier was sought only for the easiest path. In the semilocal functional, the easiest path takes 0.60 eV, and joining hops into one network in all three directions takes 0.69 eV, by a calculation that rests partly on structures which only the potential relaxed.", "To the potential this lattice is squeezed, with a mean pressure of 0.6 GPa, which can shift its own values.", "In the supercell the potential has 0.54 eV for the saddle that limits its own easiest path, and on the same structures, with no atom moved, a second potential, PET-OMat, has 0.51 eV."]}, "run_times": {"this_property": ["HSE06 single point, 4 runs: from 49 s (24 atoms, 8 k-points) to 63 s (47 atoms, 1 k-point, charged cell) on 16 vCPUs (Intel Xeon), summing to 3.9 min.", "r²SCAN+rVV10 single point, 4 runs: from 17 s (24 atoms, 8 k-points) to 25 s (47 atoms, 1 k-point, charged cell) on 4 vCPUs (Intel Xeon), summing to 90 s.", "The learned potential PET-MAD, relaxations and nudged elastic bands for a vacancy's hops, then single points of the smaller cell in PET-OMat (47 atoms, at least 7 paths, minima and saddles relaxed again with 287 atoms): 13 min on 16 vCPUs (AMD EPYC).", "The learned potential PET-MAD, finite-difference Hessian to precondition DFT's steps, 3 runs (47 atoms): 21 to 36 s each on 4 vCPUs, summing to 82 s.", "Together these used 4.8 vCPU-hours."]}}